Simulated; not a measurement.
{"formula": "C6H10Cl2N4", "space_group": "P2_1/c", "property": "spin–orbit splittings at the band edges", "method": {"name": "r²SCAN with spin–orbit coupling", "program": "dft", "known_error": "In our tests on 11 semiconductors with no atom heavier than tellurium, r²SCAN's split-off energies were typically 5% under the measured ones (in Carrier and Wei, arXiv:cond-mat/0403409), while its gaps are usually too narrow, and its spin splittings have had only one test against measurement (Sakano et al., arXiv:1205.3005)."}, "notes": ["The bands, and so the gap, were made self-consistent with spin–orbit coupling, with no atom moved.", "The crystal has an inversion, which with time reversal keeps every level twofold, so no band's spins are split.", "Coordinates of k are in the reciprocal axes of the conventional cell."], "caution": "The crystal's structure or ground state is in some doubt; see the notes after the results.", "structure": {"cell": {"a": 5.298, "b": 7.274, "c": 11.641, "beta": 108.35}, "sites": [["C", "4e", 0.0135, 0.1461, 0.4201], ["C", "4e", 0.1654, 0.6543, 0.0038], ["C", "4e", 0.1697, 0.5089, 0.927], ["H", "4e", 0.0952, 0.6004, 0.6607], ["H", "4e", 0.1391, 0.2258, 0.7941], ["H", "4e", 0.3032, 0.5154, 0.8731], ["H", "4e", 0.331, 0.5939, 0.569], ["H", "4e", 0.4322, 0.6936, 0.4534], ["N", "4e", 0.0243, 0.2133, 0.8497], ["N", "4e", 0.3193, 0.7014, 0.5106], ["Cl", "4e", 0.3732, 0.1439, 0.1816]], "relaxed_in": "r²SCAN+rVV10", "starting_structure": "a measured one from the Crystallography Open Database"}, "values": {"r²SCAN_gap_without_the_coupling_eV": 1.13, "r²SCAN_gap_with_the_coupling_eV": 1.13, "valence_top_at": "zone-boundary point k = (0.5, 0, 0)", "conduction_bottom_at": "zone-boundary point k = (0.5, 0, 0)", "valence_spin_splitting_meV": 0, "valence_spin_splitting_coefficient_α_eV_Å": 0, "conduction_spin_splitting_meV": 0, "conduction_spin_splitting_coefficient_α_eV_Å": 0}, "ground_state": {"method": "r²SCAN+rVV10", "program": "dft", "energy_above_hull_meV_per_atom": 154, "magnetic_order": "none"}, "notes_on_the_results": {"notes": ["Without the coupling, neither edge is a threefold level that lies clear of the other bands, so no split-off energy is given.", "The remaining notes are on the crystal's structure and ground state.", "In our tests on crystals of molecules, so narrow a gap in r²SCAN+rVV10 was typically 25 to 40% narrower than HSE06's, which may itself be too narrow."]}, "run_times": {"this_property": ["r²SCAN single point (44 atoms, 24 k-points): 6 s on 4 vCPUs (AMD EPYC).", "r²SCAN single point (44 atoms, 105 k-points): 9 s on 16 vCPUs (AMD EPYC).", "r²SCAN single point with band energies, 3 runs (44 atoms, 24 k-points): from 6 s (bands at 28 k-points) to 11 s (bands at 33 k-points) on 16 vCPUs (AMD EPYC), summing to 27 s.", "r²SCAN+SOC single point with band energies (44 atoms, 24 k-points, with a search for the band edges over many further k-points): 25 s on 16 vCPUs (AMD EPYC).", "Together these used 17 vCPU-minutes."]}}